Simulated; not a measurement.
{"formula": "PdRuO4", "space_group": "P2_1/c", "property": "band gap and magnetic moments under pressure", "method": {"name": "r²SCAN, from cells of slightly less and more volume with the shape and atoms relaxed, at 0 K", "program": "dft", "known_error": "In our tests of r²SCAN on nine mostly stiff crystals without moments, the gap's dE/d ln V was on average 1.0 eV from the measured one and its dE/dP 7 meV per GPa, though a soft crystal's error per GPa can be many times that, and those tests say nothing of a magnet's slopes."}, "notes": ["The remaining notes are on the crystal's structure and ground state.", "r²SCAN can choose the wrong magnetic order, or give one to a crystal that really has none."], "caution": "The crystal's structure or ground state is in some doubt; see the notes after the results.", "structure": {"cell": {"a": 5.431, "b": 4.595, "c": 5.448, "beta": 110.72}, "sites": [["Pd", "2a", 0, 0, 0], ["Ru", "2d", 0.5, 0, 0.5], ["O", "4e", 0.1487, 0.1684, 0.3598], ["O", "4e", 0.3589, 0.6865, 0.652]], "relaxed_in": "r²SCAN", "starting_structure": "a calculated one from the Alexandria database"}, "values": {"gap_slope_with_pressure_meV_per_GPa": 19.3, "gap_slope_with_log_volume_eV": -4.12, "least_direct_gap_slope_with_log_volume_eV": -4.01, "log_moment_slope_with_log_volume": 1.45, "hydrostatic_bulk_modulus_GPa": 213}, "ground_state": {"method": "r²SCAN", "program": "dft", "energy_above_hull_meV_per_atom": 0, "band_gap_eV": 0.13, "magnetic_order": "antiferromagnetic"}, "notes_on_the_results": {"notes": ["With 1% less and more volume (steps of 0.01 in ln V), and the shape and atoms relaxed, in the same magnetic order, the pressure changes by +2.17 and −2.09 GPa, which is a bulk modulus of 213 GPa. Each 1% of volume changes a by 0.50%, b by 0.19% and c by 0.47%, and the angles too.", "The r²SCAN gap changes by +40 meV when squeezed and by −42 meV when stretched, so dE/d ln V is −4.12 eV and dE/dP is 19.3 meV per GPa.", "The least direct gap changes by +40 meV when squeezed and by −40 meV when stretched, so its dE/d ln V is −4.01 eV and its dE/dP is 18.8 meV per GPa.", "The integral of the spin density's size, which is 0.26 μB per atom, changes by −1.40% when squeezed and by +1.49% when stretched, so d ln m/d ln V is 1.45.", "The remaining notes are on the crystal's structure and ground state.", "Without a U, the gap in r²SCAN of a compound with moments on an open d shell can be several times too narrow.", "The ground state leaves out spin–orbit coupling, which is strong on Ru, and can change or remove the moments, and with them the order and any gap."]}, "run_times": {"this_property": ["r²SCAN relaxation in a fixed cell, 7 runs (24 atoms, 144 k-points, spin-polarised): from 16 s (1 step) to 40 s (4 steps) on 16 vCPUs (AMD EPYC), summing to 3.4 min.", "r²SCAN single point with band energies, 3 runs (24 atoms, 144 k-points, spin-polarised): from 27 s (bands at 164 k-points) to 53 s (bands at 259 k-points) on 16 vCPUs (AMD EPYC), summing to 1.9 min.", "Together these used 84 vCPU-minutes."]}}